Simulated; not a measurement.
{"formula": "CuTaF6", "space_group": "R-3", "property": "Seebeck coefficient against doping and temperature", "of": {"carriers": "electrons"}, "method": {"name": "Boltzmann equation at a constant relaxation time, on r²SCAN's bands with spin–orbit coupling", "program": "The DFT code and BoltzTraP2 26.3.1", "known_error": "In our only tests with gaps over 1 eV in r²SCAN, on three oxides and TiCoSb, whose gaps reach 2.2 eV, it fell short of all 14 measured coefficients, typically by a third."}, "notes": ["BoltzTraP2 interpolated the bands from 99 k-points that symmetry leaves distinct, and misses further points near the edges by about 1 meV.", "Each mass is that of one parabolic band with as many electrons and the same conductivity or Seebeck coefficient. Those are of the electrons alone, and count the undoped crystal's own among them.", "The values without an axis are for grains of all orientations side by side.", "While one sign of carrier conducts, the coefficient depends on how the relaxation time changes with energy, and not on its length. The second set of values has scattering in proportion to the density of states, which in doped crystals missed measurements by more, nearly always falling short, and sometimes had the wrong sign.", "Doping only moves the Fermi level in the static crystal's bands, which is crude at 10²¹ per cm³. Phonon drag and polarons are left out, and whether the crystal can be so doped or so heated isn't calculated.", "The remaining notes are on the crystal's structure and ground state.", "r²SCAN puts Cu's and Ag's filled d levels too high, so such a compound's gap is typically 1 to 2 eV too narrow, and can close."], "caution": "Some of these results are doubtful; see the notes after them.", "values": {"net_doping_per_cm3": [1e+18, 1e+19, 1e+20, 1e+21], "seebeck_coefficient_microvolt_per_K": {"300 K": [-838, -639, -441, -244], "600 K": [-873, -682, -483, -284], "900 K": [132, -448, -493, -296]}, "seebeck_coefficient_with_scattering_by_density_of_states_microvolt_per_K": {"300 K": [-807, -609, -412, -222], "600 K": [-865, -672, -473, -275], "900 K": [30, -495, -490, -293]}, "seebeck_coefficient_by_axis_microvolt_per_K": {"a": {"300 K": [-843, -645, -446, -248], "600 K": [-874, -681, -483, -283], "900 K": [6, -505, -492, -294]}, "c": {"300 K": [-806, -608, -410, -213], "600 K": [-863, -684, -486, -289], "900 K": [464, -181, -499, -310]}}, "conductivity_over_relaxation_time_1e18_per_ohm_m_s": {"300 K": [0.0023, 0.023, 0.22, 2.1], "600 K": [0.0015, 0.015, 0.15, 1.4], "900 K": [0.01, 0.014, 0.11, 1.1]}, "conductivity_over_relaxation_time_by_axis_1e18_per_ohm_m_s": {"a": {"300 K": [0.0029, 0.029, 0.29, 2.8], "600 K": [0.0019, 0.019, 0.19, 1.9], "900 K": [0.011, 0.018, 0.14, 1.4]}, "c": {"300 K": [0.001, 0.01, 0.1, 0.91], "600 K": [0.0006, 0.006, 0.059, 0.57], "900 K": [0.0085, 0.0075, 0.046, 0.44]}}, "undoped_seebeck_coefficient_microvolt_per_K": {"600 K": 328, "900 K": 228}, "undoped_seebeck_coefficient_with_scattering_by_density_of_states_microvolt_per_K": {"600 K": 146, "900 K": 130}, "undoped_seebeck_coefficient_by_axis_microvolt_per_K": {"a": {"600 K": 147, "900 K": 106}, "c": {"600 K": 777, "900 K": 523}}, "undoped_conductivity_over_relaxation_time_1e18_per_ohm_m_s": {"600 K": 0.00017, "900 K": 0.011}, "undoped_conductivity_over_relaxation_time_by_axis_1e18_per_ohm_m_s": {"a": {"600 K": 0.00018, "900 K": 0.011}, "c": {"600 K": 0.00015, "900 K": 0.0093}}, "undoped_carriers_of_each_sign_per_cm3": {"600 K": 4.2e+16, "900 K": 3.5e+18}, "fermi_level_above_the_conduction_band_bottom_eV": {"300 K": [-0.2, -0.14, -0.08, -0.02], "600 K": [-0.45, -0.33, -0.21, -0.09], "900 K": [-0.6, -0.52, -0.35, -0.17]}, "conductivity_mass_in_electron_masses": {"300 K": [12, 12, 13, 13], "600 K": [19, 19, 19, 20], "900 K": [26, 26, 26, 27]}, "seebeck_mass_in_electron_masses": {"300 K": [14, 14, 14, 14], "600 K": [10, 10, 9.9, 9.6], "900 K": [7.4, 7.4, 7.4, 7.1]}, "highest_power_factor_over_relaxation_time_1e10_W_per_m_K2_s": {"300 K": 13, "600 K": 12, "900 K": 9.3}, "doping_at_that_power_factor_per_cm3": {"300 K": 1e+21, "600 K": 1e+21, "900 K": 1e+21}, "seebeck_coefficient_at_that_power_factor_microvolt_per_K": {"300 K": -244, "600 K": -284, "900 K": -296}, "gap_of_these_bands_eV": 1.24}, "structure": {"cell": {"a": 5.181, "c": 14.445}, "sites": [["Cu", "3a", 0, 0, 0], ["Ta", "3b", 0, 0, 0.5], ["F", "18f", 0.0219, 0.3772, 0.2438]], "relaxed_in": "r²SCAN", "starting_structure": "a calculated one from the Alexandria database"}, "ground_state": {"method": "r²SCAN", "program": "dft", "energy_above_hull_meV_per_atom": 55, "magnetic_order": "none"}, "notes_on_the_results": {"notes": ["The undoped crystal's own electrons and holes change the coefficient by 10 μV/K or more up to 10¹⁹ per cm³ at 900 K, and the second set's often at heavier doping and lower temperature too. Those values, of which some even have their sign reversed, hang on the gap, and on giving electrons and holes the same relaxation time. r²SCAN usually makes a gap too narrow. HSE06 gives these bands a gap of 2.69 eV.", "The electrons are so heavy that they may hop rather than move in bands, which the calculation assumes.", "The bands have a gap of 1.24 eV, against a gap of 1.33 eV without spin–orbit coupling.", "Within 0.3 eV of their bottom, the conduction bands have minima at the zone-boundary point k = (0, 0.5, 1) (3 valleys) and at the zone-boundary point k = (0.5, 0, 0.5) (one valley, 0.10 eV higher). Here k is in the reciprocal axes of the conventional cell. Valleys with a barrier of under 15 meV between them count as one.", "The undoped values hang on the gap, and the coefficient above all on the assumption that electrons and holes have the same relaxation time. At 600 K they hold only for a perfect crystal, since a real one's defects can outnumber so few carriers. At 600 K the coefficient can be tens of μV/K off, since the sums count no state over 18 kT from the Fermi level. At 300 K the gap is too wide for the sums to give them.", "The highest power factor is sought among the dopings of 10¹⁷ to 10²¹ per cm³ that give the coefficient the carriers' own sign, and leave the Fermi level within 0.5 eV of the gap. At 300, 600 and 900 K it is still rising at one of those limits."]}, "run_times": {"this_property": ["r²SCAN+SOC single point with band energies, 2 runs (8 atoms, 98 k-points): 8 s (bands at 60 k-points) and 8 s (bands at 79 k-points) on 16 vCPUs (Intel Xeon).", "BoltzTraP2, band interpolation and Boltzmann transport (8 atoms, 8 bands, 99 irreducible k-points): 6 s on 4 vCPUs (AMD EPYC).", "BoltzTraP2, band interpolation and search for valleys (8 atoms, 8 bands, 99 irreducible k-points): 2 s on 4 vCPUs (AMD EPYC).", "Together these used 4.8 vCPU-minutes."]}}